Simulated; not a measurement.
{"formula": "BiWSbO6", "space_group": "C2", "property": "effective masses", "method": {"name": "r²SCAN without spin–orbit coupling or phonons, as the bare bands' conductivity masses, averaged over each edge's carriers at 300 K", "program": "The DFT code and BoltzTraP2 26.3.1", "known_error": "In our tests against HSE06 with spin–orbit coupling, r²SCAN's mean masses were 8% off for the electrons of 12 semiconductors and 13% off for the holes of nine, which were mostly too light."}, "notes": ["A carrier's mass is the harmonic mean over directions.", "The distance to the next band is the least at one k-point, among the states within 0.1 eV of the edge.", "Spin–orbit coupling on its heavy atoms can change the masses markedly.", "Values are capped at 50 mₑ. A heavier mass is only rough, and the interpolation's noise can make it far too light.", "Coordinates of k are in the reciprocal axes of the conventional cell.", "The remaining notes are on the crystal's structure and ground state.", "With spin–orbit coupling a gap in r²SCAN is usually too narrow, so it needn't be nearer the real one than the gap without."], "values": {"electron_mass_mₑ": 1.5, "electron_masses_by_direction_mₑ": {"along b": 0.73, "along c": 1.8, "along a": "over 50"}, "electron_density_of_states_mass_mₑ": 4.0, "effective_density_of_conduction_states_at_300_K_per_cm3": 2e+20, "conduction_bottom_at": "near k = (1, 0, −0.13)", "distance_to_the_next_conduction_band_eV": 0.72, "hole_mass_mₑ": 2.6, "hole_masses_by_direction_mₑ": {"at 5° from the normal to the ab plane": 1.5, "at 5° from a": 3.8, "along b": 4.6}, "hole_density_of_states_mass_mₑ": 4.0, "effective_density_of_valence_states_at_300_K_per_cm3": 2e+20, "valence_top_at": "near k = (1, 0.33, −0.5)", "distance_to_the_next_valence_band_eV": 0.08}, "structure": {"cell": {"a": 16.363, "b": 5.648, "c": 5.505, "beta": 90.09}, "sites": [["Bi", "4c", 0.1756, 0, 0.0138], ["W", "2a", 0, 0.5661, 0], ["W", "2b", 0, 0.07, 0.5], ["Sb", "4c", 0.1727, 0.4658, 0.4877], ["O", "4c", 0.0089, 0.3619, 0.7523], ["O", "4c", 0.0082, 0.8689, 0.7466], ["O", "4c", 0.1128, 0.1397, 0.4663], ["O", "4c", 0.1099, 0.6403, 0.0331], ["O", "4c", 0.2447, 0.3163, 0.239], ["O", "4c", 0.2563, 0.8139, 0.2592]], "relaxed_in": "r²SCAN", "starting_structure": "a calculated one from the Materials Project"}, "ground_state": {"method": "r²SCAN", "program": "dft", "energy_above_hull_meV_per_atom": 13, "magnetic_order": "none"}, "notes_on_the_results": {"notes": ["Electrons, whose edge lies at a point near k = (1, 0, −0.13): 0.73 mₑ along b, 1.79 along c and 170 along a, with a harmonic mean of 1.54. Their density-of-states mass, with all bands and valleys, is 3.97 mₑ. At the edge's own wavevector, the next band lies 0.83 eV higher. Among the states within 0.1 eV of the edge, that vertical distance falls to about 0.72 eV.", "The remaining notes are on the crystal's structure and ground state.", "Without spin–orbit coupling, a wide gap in r²SCAN of an oxide of Bi is typically within about 10% of the measured edge of absorption."]}, "run_times": {"this_property": ["r²SCAN single point with band energies, 5 runs (18 atoms, 36 k-points): from 13 s (bands at 65 k-points) to 36 s (bands at 320 k-points) on 16 vCPUs (AMD EPYC), summing to 2.2 min.", "r²SCAN single point with band energies (18 atoms, 36 k-points, bands at 2 k-points): 13 s on 4 vCPUs (AMD EPYC).", "BoltzTraP2, band interpolation and Boltzmann transport (18 atoms, 3 bands, 579 irreducible k-points): 5 s on 4 vCPUs (Intel Xeon).", "Together these used 37 vCPU-minutes."]}}